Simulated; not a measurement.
{"formula": "Na2GaBS4", "space_group": "I-4", "property": "effective masses", "method": {"name": "r²SCAN without spin–orbit coupling or phonons, as the bare bands' conductivity masses, averaged over each edge's carriers at 300 K", "program": "The DFT code and BoltzTraP2 26.3.1", "known_error": "In our tests against HSE06 with spin–orbit coupling, r²SCAN's mean masses were 8% off for the electrons of 12 semiconductors and 13% off for the holes of nine, which were mostly too light."}, "notes": ["A carrier's mass is the harmonic mean over directions.", "The distance to the next band is the least at one k-point, among the states within 0.1 eV of the edge.", "The remaining notes are on the crystal's structure and ground state.", "The gap in r²SCAN is typically 20 to 30% too narrow, by our tests."], "structure": {"cell": {"a": 6.139, "c": 8.336}, "sites": [["Na", "2a", 0, 0, 0], ["Na", "2c", 0, 0.5, 0.25], ["Ga", "2b", 0, 0, 0.5], ["B", "2d", 0, 0.5, 0.75], ["S", "8g", 0.1641, 0.2821, 0.6316]], "relaxed_in": "r²SCAN", "starting_structure": "a calculated one from the Alexandria database"}, "values": {"electron_mass_mₑ": 0.64, "electron_masses_by_direction_mₑ": {"in the ab plane": 0.63, "along c": 0.66}, "electron_density_of_states_mass_mₑ": 0.63, "effective_density_of_conduction_states_at_300_K_per_cm3": 1.2e+19, "conduction_bottom_at": "Γ", "distance_to_the_next_conduction_band_eV": 0.22, "hole_mass_mₑ": 0.71, "hole_masses_by_direction_mₑ": {"in the ab plane": 0.98, "along c": 0.45}, "hole_density_of_states_mass_mₑ": 0.71, "effective_density_of_valence_states_at_300_K_per_cm3": 1.5e+19, "valence_top_at": "Γ", "distance_to_the_next_valence_band_eV": 0.62}, "ground_state": {"method": "r²SCAN", "program": "dft", "energy_above_hull_meV_per_atom": 43, "magnetic_order": "none"}, "run_times": {"this_property": ["r²SCAN single point with band energies, 2 runs (8 atoms, 4×4×4 k-mesh): 10 s (bands at 30 k-points) and 16 s (bands at 52 k-points) on 4 vCPUs (Intel Xeon).", "r²SCAN single point with band energies, 4 runs (8 atoms, 4×4×4 k-mesh): from 4 s (bands at 261 k-points) to 15 s (bands at 320 k-points) on 16 vCPUs, summing to 42 s.", "BoltzTraP2, band interpolation and Boltzmann transport (8 atoms, 4 bands, 598 irreducible k-points): 30 s on 4 vCPUs (AMD EPYC).", "Together these used 15 vCPU-minutes."]}}